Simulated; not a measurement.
{"formula": "YRuRhSi2", "space_group": "I-4m2", "property": "Mössbauer parameters", "of": {"nucleus": "99Ru"}, "method": {"name": "r²SCAN", "program": "dft", "known_error": "In our tests its isomer shifts missed 11 measured ones by 0.06 mm/s on average, of a range of 1.9."}, "notes": ["The parameters are for atoms at rest. Velocities are for the γ ray of 89.4 keV. The coupling is eQVzz, for the excited level's tabulated quadrupole moment Q of +231 mb (Stone, IAEA, INDC(NDS)-0833, 2021).", "The isomer shift is against Ru metal, from the density at the nucleus by a straight line that is fitted to the measured shifts of 11 sites. Four of those are complex ions, which we calculated in salts of our own choice. We haven't compared this nucleus's calculated couplings with measured ones."], "values": {"sites": {"Ru": {"isomer_shift_mm_per_s": -0.3, "quadrupole_coupling_mm_per_s": 0.07, "Vzz_1e21_V_per_m2": 0.94, "asymmetry": 0, "Vzz_axis": "along c"}}}, "structure": {"cell": {"a": 4.103, "c": 9.734}, "sites": [["Y", "2a", 0, 0, 0], ["Ru", "2c", 0, 0.5, 0.25], ["Rh", "2d", 0, 0.5, 0.75], ["Si", "4e", 0, 0, 0.3721]], "relaxed_in": "r²SCAN", "starting_structure": "a calculated one from the Open Quantum Materials Database"}, "ground_state": {"method": "r²SCAN", "program": "dft", "energy_above_hull_meV_per_atom": 0, "magnetic_order": "none"}, "notes_on_the_results": {"notes": ["By Löwdin's projections, Ru's d orbitals hold 7.56 electrons, and dxy + dx²−y² − (dxz + dyz)/2 − dz² is −0.16, with z along the axis of Vzz. These counts move charge from anions to cations, so they compare only between sites with like neighbours, and to about 0.03 electron. A positive imbalance makes Vzz more positive, but uneven p orbitals, which aren't counted, often outweigh it."]}, "run_times": {"this_property": ["r²SCAN single point with electric field gradients, 2 runs (5 atoms): 16 s (2,304 k-points) and 29 s (4,800 k-points) on 4 vCPUs (AMD EPYC).", "r²SCAN single point (5 atoms, 1,125 k-points): 13 s on 4 vCPUs (AMD EPYC).", "Together these used 3.9 vCPU-minutes."]}}